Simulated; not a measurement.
{"material": "amorphous Zr₅₃La₃₆Y₁₁ oxide", "family": "amorphous high-κ oxides", "design": {"base": "Zr", "second": "La", "second_percent": 36, "third": "Y", "third_percent": 11, "fourth": null, "fourth_percent": 0, "nitrogen": 0}, "nominal_atomic_percent": {"La": 13.02, "O": 63.83, "Y": 3.98, "Zr": 19.17}, "method": "One cell of this glass, which learned potentials quenched from the melt and DFT then relaxed. One cell's values scatter about the glass's. Springs kept the hot anions from pairing. So fast a quench leaves more disorder than a real glass has, and the composition may really crystallise or unmix. VASP then calculated the cells in r²SCAN+rVV10 at one k-point, without spin. A cell counts as relaxed if no force is over 0.15 eV/Å. A learned potential proposes how the ions follow a strain or a field, and directions in which it slides are pinned. That can leave one cell's modulus a fifth too high. The moduli are Voigt's averages, an upper bound. Neighbours are counted within 1.32 times the cation's usual distance to its three nearest anions, and their means are over the cations. The mean bond length averages each kind of bond's median. The formation energy is from the elements' crystals and molecules, whose runs had their own cutoff and k-meshes, with no correction. The electrons' responses are plain r²SCAN's. The spectrum is of independent electrons on a finer mesh, with the empty bands raised by HSE06's shift. Tauc's line is fitted where α is 30,000 to 200,000 per cm, and no gap is given where it ends well below the cells' lowest transitions. The index is at 633 nm, from ε∞ in a finite field, with that spectrum's dispersion.", "check_against_measurements": {"summary": "Against measurements on dense films and bulk glasses of oxides and oxynitrides, this method's mean error, and its root-mean-square error in a change, were: density 1% low and 5% (45 cases); Young's modulus 18% low and 21% (29 cases); index 1% high and 3% (34 cases); dielectric constant κ 3% low and 37% (76 cases); Tauc gap 13% low and 23% (31 cases, and 1 with no value). Over amorphous materials of all sorts, they were 1% high and 2% for 50 bond lengths, and 1% high and 13% for 53 coordination numbers. No formation energy or thermal conductivity was compared.", "properties": {"density": {"bar": "met", "least_change_taken_as_resolved": "12%"}, "Young's modulus": {"bar": "missed, with an error in a change of 21% (23% among films), against a bar of 11% and 64% for predicting no change", "least_change_taken_as_resolved": "26%"}, "refractive index": {"bar": "missed, with an error in a change of 4.1% among films, against a bar of 3.5% and 19% for predicting no change", "least_change_taken_as_resolved": "7%"}, "dielectric constant κ": {"bar": "missed, with an error in a change of 37% (45% among films), against a bar of 15% and 90% for predicting no change", "least_change_taken_as_resolved": "57%"}, "Tauc gap": {"bar": "missed, with an error in a change of 23%, against a bar of 9% and 39% for predicting no change", "least_change_taken_as_resolved": "26%"}, "mean bond length": {"bar": "missed, with an error in a change of 2.7% among films, against a bar of 2% and 22% for predicting no change", "least_change_taken_as_resolved": "4%"}, "mean coordination number": {"bar": "missed, with an error in a change of 13% (15% among films), against a bar of 10% and 69% for predicting no change", "least_change_taken_as_resolved": "17%"}}}, "known_limit": "In the comparison with measurements, five of nine films with much La or Zr had a calculated κ of 1.6 to 1.8 times the measured one, though two of LaLuO₃ had a third too little. So a rise in κ that comes from adding either may not be real.", "atoms_in_the_cell": {"La": 14, "O": 65, "Y": 4, "Zr": 19}, "density_g_per_cm3": 5.809, "youngs_modulus_gpa": 123.858, "mean_coordination": 6.514, "mean_bond_length_angstrom": 2.294, "formation_energy_ev_per_atom": -3.745, "static_dielectric_constant": 25.35, "refractive_index": 2.119, "tauc_gap_ev": 5.266, "bulk_modulus_gpa": 108.835, "shear_modulus_gpa": 47.262, "electronic_dielectric_constant": 4.347, "hse06_gap_between_levels_at_gamma_ev": 5.112, "failures": [], "structure_from_the_learned_potential": {"cubic_cell_side_angstrom": 11.344, "positions_angstrom": {"La": [[6.557, 5.791, 11.341], [9.861, 8.388, 5.382], [6.275, 7.016, 5.057], [4.241, 8.032, 1.908], [1.436, 9.596, 0.247], [9.676, 0.283, 0.994], [3.505, 3.045, 7.77], [11.233, 4.871, 7.576], [6.754, 10.559, 7.089], [9.459, 1.274, 4.754], [3.938, 0.6, 1.152], [9.758, 5.242, 3.267], [4.655, 7.856, 9.006], [0.944, 2.138, 10.081]], "O": [[3.513, 10.253, 10.793], [5.129, 10.312, 4.989], [0.385, 3.549, 3.677], [10.702, 2.512, 0.679], [5.903, 9.829, 1.961], [10.953, 8.919, 10.266], [11.159, 9.886, 1.84], [6.532, 6.355, 8.755], [8.104, 0.797, 2.707], [8.053, 9.356, 9.244], [8.047, 9.659, 4.076], [1.954, 4.76, 6.182], [4.451, 2.857, 5.451], [1.217, 7.242, 0.545], [6.168, 7.001, 2.452], [7.63, 4.012, 9.899], [2.042, 3.75, 0.647], [11.247, 0.915, 3.003], [7.746, 8.22, 6.632], [10.199, 0.539, 9.761], [8.287, 4.595, 1.294], [8.136, 2.966, 6.882], [10.987, 5.085, 0.164], [11.053, 10.745, 5.171], [2.062, 1.01, 8.346], [5.57, 10.147, 9.068], [8.682, 6.695, 10.425], [0.44, 10.257, 7.933], [7.331, 1.12, 8.86], [5.781, 3.893, 3.309], [6.329, 4.936, 6.084], [8.35, 9.735, 0.626], [6.911, 1.083, 5.212], [8.453, 6.899, 4.174], [11.108, 6.151, 5.196], [4.185, 1.629, 9.936], [0.801, 8.365, 4.054], [10.862, 1.817, 6.788], [2.05, 7.609, 6.475], [2.637, 10.091, 2.312], [2.807, 2.388, 2.922], [8.358, 3.302, 3.983], [6.077, 0.48, 0.093], [9.723, 7.129, 1.782], [3.683, 7.738, 4.332], [9.084, 11.197, 7.242], [2.726, 5.243, 3.561], [1.838, 4.097, 9.165], [1.559, 0.868, 0.646], [4.542, 0.58, 7.092], [2.687, 7.01, 9.534], [5.584, 3.382, 0.545], [10.196, 8.19, 7.738], [2.194, 1.83, 5.771], [5.064, 1.017, 3.224], [8.953, 5.613, 7.634], [5.553, 3.474, 8.567], [8.182, 2.106, 0.104], [3.896, 5.93, 0.525], [5.119, 8.262, 6.744], [3.036, 9.499, 7.978], [0.218, 6.31, 9.338], [5.817, 8.124, 11.135], [10.237, 3.246, 9.185], [2.429, 10.75, 5.219]], "Y": [[7.965, 8.285, 2.317], [1.125, 8.137, 8.384], [3.94, 4.223, 1.89], [7.203, 2.765, 2.007]], "Zr": [[1.846, 5.591, 10.785], [6.569, 10.977, 3.517], [9.38, 3.807, 11.064], [3.771, 11.193, 8.954], [1.701, 6.659, 4.763], [6.497, 3.196, 5.04], [8.367, 7.395, 8.422], [3.52, 9.039, 5.889], [6.259, 2.224, 10.208], [9.143, 1.731, 8.201], [9.961, 10.092, 8.847], [0.928, 0.353, 6.618], [0.93, 2.402, 1.99], [0.903, 10.301, 3.451], [2.185, 3.538, 4.618], [4.065, 0.843, 5.104], [10.488, 7.056, 11.3], [6.659, 9.949, 10.94], [7.203, 4.53, 7.92]]}}, "structure_relaxed_by_dft": {"cubic_cell_side_angstrom": 11.319, "positions_angstrom": {"La": [[6.514, 5.777, 0.03], [9.824, 8.356, 5.37], [6.246, 6.967, 5.002], [4.195, 8.018, 1.869], [1.413, 9.625, 0.236], [9.658, 0.291, 0.988], [3.487, 3.043, 7.746], [11.205, 4.858, 7.573], [6.75, 10.51, 7.044], [9.436, 1.266, 4.753], [3.939, 0.597, 1.144], [9.738, 5.21, 3.263], [4.654, 7.849, 8.971], [0.942, 2.152, 10.076]], "O": [[3.529, 10.194, 10.765], [5.11, 10.298, 4.944], [0.369, 3.536, 3.674], [10.666, 2.535, 0.699], [5.86, 9.823, 1.921], [10.924, 8.9, 10.24], [11.114, 9.85, 1.846], [6.517, 6.342, 8.742], [8.09, 0.783, 2.696], [8.032, 9.329, 9.213], [8.004, 9.613, 4.068], [1.958, 4.755, 6.174], [4.429, 2.865, 5.416], [1.26, 7.258, 0.53], [6.147, 6.986, 2.405], [7.584, 4.018, 9.902], [2.048, 3.724, 0.658], [11.218, 0.903, 2.997], [7.736, 8.176, 6.622], [10.19, 0.53, 9.749], [8.254, 4.597, 1.317], [8.11, 2.947, 6.866], [10.99, 5.081, 0.195], [11.027, 10.709, 5.171], [2.048, 1.0, 8.346], [5.566, 10.138, 9.037], [8.683, 6.649, 10.431], [0.448, 10.226, 7.918], [7.323, 1.118, 8.851], [5.78, 3.936, 3.324], [6.292, 4.921, 6.093], [8.34, 9.71, 0.606], [6.885, 1.066, 5.205], [8.411, 6.863, 4.148], [11.069, 6.134, 5.184], [4.161, 1.615, 9.938], [0.803, 8.342, 4.038], [10.847, 1.834, 6.778], [2.051, 7.602, 6.454], [2.632, 10.084, 2.296], [2.799, 2.362, 2.934], [8.344, 3.287, 3.975], [6.08, 0.499, 0.101], [9.733, 7.115, 1.798], [3.682, 7.723, 4.299], [9.069, 11.175, 7.209], [2.71, 5.225, 3.553], [1.838, 4.092, 9.148], [1.525, 0.852, 0.64], [4.52, 0.584, 7.065], [2.702, 6.964, 9.485], [5.552, 3.362, 0.564], [10.185, 8.161, 7.721], [2.2, 1.834, 5.783], [5.096, 1.065, 3.19], [8.936, 5.584, 7.64], [5.54, 3.442, 8.546], [8.171, 2.126, 0.112], [3.892, 5.907, 0.527], [5.126, 8.256, 6.699], [3.032, 9.486, 7.943], [0.216, 6.3, 9.339], [5.817, 8.105, 11.094], [10.201, 3.251, 9.179], [2.42, 10.74, 5.187]], "Y": [[7.963, 8.25, 2.288], [1.139, 8.117, 8.364], [3.934, 4.208, 1.916], [7.174, 2.747, 2.018]], "Zr": [[1.864, 5.574, 10.772], [6.554, 10.945, 3.485], [9.352, 3.838, 11.058], [3.771, 11.177, 8.928], [1.694, 6.642, 4.752], [6.493, 3.186, 5.044], [8.353, 7.372, 8.418], [3.52, 9.028, 5.857], [6.244, 2.232, 10.193], [9.127, 1.726, 8.189], [9.942, 10.068, 8.818], [0.931, 0.355, 6.605], [0.918, 2.394, 1.995], [0.898, 10.275, 3.446], [2.171, 3.523, 4.62], [4.063, 0.855, 5.071], [10.496, 7.057, 11.283], [6.639, 9.939, 10.907], [7.181, 4.519, 7.912]]}}, "run_times": ["melt and quench on the learned potential PET-MAD-S 1.6 (with VASP's single points, to correct its pressure), 6 runs (97 to 102 atoms): 7,183 to 14,012 s each on 4 vCPUs (AMD EPYC).", "r²SCAN+rVV10 relaxation in VASP, 6 runs (97 to 102 atoms): 341 to 911 s each on 16 vCPUs (AMD EPYC, Intel Xeon).", "r²SCAN response to a field in VASP, 4 runs (97 to 102 atoms): 2,931 to 3,645 s each on 16 vCPUs (AMD EPYC).", "r²SCAN response to a field in VASP (again, by damped steps, as the Born charges had missed their sum rule), 2 runs (97 atoms): 3,263 to 3,823 s each on 16 vCPUs (AMD EPYC).", "r²SCAN+rVV10 force constants in VASP, 4 runs (97 to 102 atoms): 669 to 1,932 s each on 16 vCPUs (AMD EPYC, Intel Xeon).", "r²SCAN+rVV10 elastic constants in VASP, with no result: 1,020 s on 16 vCPUs (AMD EPYC).", "HSE06 levels in VASP, 4 runs (97 to 102 atoms): 238 to 662 s each on 16 vCPUs (AMD EPYC, Intel Xeon).", "r²SCAN optical spectrum in VASP, 4 runs (97 to 102 atoms): 858 to 1,795 s each on 16 vCPUs (AMD EPYC, Intel Xeon).", "r²SCAN+rVV10 elastic constants in VASP, 5 runs (97 to 102 atoms): 1,006 to 2,590 s each on 16 vCPUs (AMD EPYC)."]}